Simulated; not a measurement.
{"formula": "SbPO4", "space_group": "P2_1/m", "property": "infrared spectrum", "method": {"name": "r²SCAN+rVV10, from the harmonic vibrations at Γ and the Born charges, with the response to a field in r²SCAN", "program": "dft", "known_error": "In our tests of r²SCAN on 200 measured infrared and Raman lines of 41 crystals, half of the frequencies were within 1.6% and nine in ten within 7%, soft ones worst, but no intensity was compared with a measurement."}, "notes": ["By symmetry, the optical modes are 11Ag + 7Bg, seen in Raman spectra alone; and 6Au + 9Bu, seen in infrared spectra alone.", "The lines are at their harmonic, transverse frequencies. Stability away from Γ wasn't calculated. Intensities are areas, averaged over directions and for a mole of the formula as it's written. A relative one has the largest as 100, and is null where symmetry forbids the line. Brackets give the direction of the field that is absorbed. Only the main shares of the kinetic energy are given. A line with no motion named may still stretch bonds.", "The values leave out spin–orbit coupling.", "The remaining notes are on the crystal's structure and ground state.", "The gap in r²SCAN+rVV10 is typically 20 to 30% too narrow, by our tests."], "structure": {"cell": {"a": 4.728, "b": 6.761, "c": 5.069, "beta": 94.91}, "sites": [["Sb", "2e", 0.2044, 0.25, 0.1733], ["P", "2e", 0.7227, 0.25, 0.6083], ["O", "2e", 0.3948, 0.25, 0.5523], ["O", "2e", 0.8277, 0.25, 0.3251], ["O", "4f", 0.1758, 0.5698, 0.2301]], "relaxed_in": "r²SCAN+rVV10", "starting_structure": "a calculated one from the Materials Project"}, "values": {"infrared_active_lines": 15, "strongest_line_cm-1": 1023, "its_intensity_km_per_mol": 1780, "total_intensity_km_per_mol": 6099, "highest_polar_longitudinal_frequency_cm-1": 1195, "lines": [{"frequency_cm-1": 60, "symmetry": "Bg", "relative_intensity": null, "raman_active": true, "kinetic_energy": "O 56%, Sb 44%"}, {"frequency_cm-1": 97, "symmetry": "Ag", "relative_intensity": null, "raman_active": true, "kinetic_energy": "Sb 68%, O 20%"}, {"frequency_cm-1": 110, "symmetry": "Bg", "relative_intensity": null, "raman_active": true, "kinetic_energy": "O 93%", "motion": "turns PO₄ groups"}, {"frequency_cm-1": 120, "symmetry": "Ag", "relative_intensity": null, "raman_active": true, "kinetic_energy": "Sb 84%"}, {"frequency_cm-1": 128, "symmetry": "Au (∥ b)", "relative_intensity": 39, "raman_active": false, "kinetic_energy": "O 50%, Sb 40%", "motion": "stretches Sb–O"}, {"frequency_cm-1": 149, "symmetry": "Ag", "relative_intensity": null, "raman_active": true, "kinetic_energy": "O 81%, P 17%", "motion": "shifts PO₄ groups"}, {"frequency_cm-1": 153, "symmetry": "Bg", "relative_intensity": null, "raman_active": true, "kinetic_energy": "O 48%, Sb 39%"}, {"frequency_cm-1": 199, "symmetry": "Au (∥ b)", "relative_intensity": 3, "raman_active": false, "kinetic_energy": "O 99%", "motion": "turns PO₄ groups"}, {"frequency_cm-1": 202, "symmetry": "Bu (⊥ b)", "relative_intensity": 10, "raman_active": false, "kinetic_energy": "O 62%, Sb 30%"}, {"frequency_cm-1": 215, "symmetry": "Ag", "relative_intensity": null, "raman_active": true, "kinetic_energy": "O 60%, Sb 22%, P 19%", "motion": "shifts PO₄ groups"}, {"frequency_cm-1": 222, "symmetry": "Bu (⊥ b)", "relative_intensity": 15, "raman_active": false, "kinetic_energy": "O 60%, Sb 32%"}, {"frequency_cm-1": 242, "symmetry": "Au (∥ b)", "relative_intensity": 0, "raman_active": false, "kinetic_energy": "O 97%", "motion": "turns PO₄ groups"}, {"frequency_cm-1": 244, "symmetry": "Bg", "relative_intensity": null, "raman_active": true, "kinetic_energy": "O 73%, P 19%", "motion": "shifts PO₄ groups"}, {"frequency_cm-1": 326, "symmetry": "Au (∥ b)", "relative_intensity": 0, "raman_active": false, "kinetic_energy": "O 100%", "motion": "bends PO₄ groups"}, {"frequency_cm-1": 348, "symmetry": "Bu (⊥ b)", "relative_intensity": 10, "raman_active": false, "kinetic_energy": "O 68%, Sb 20%"}, {"frequency_cm-1": 356, "symmetry": "Ag", "relative_intensity": null, "raman_active": true, "kinetic_energy": "O 72%, Sb 19%"}, {"frequency_cm-1": 373, "symmetry": "Bg", "relative_intensity": null, "raman_active": true, "kinetic_energy": "O 99%", "motion": "bends PO₄ groups"}, {"frequency_cm-1": 464, "symmetry": "Bu (⊥ b)", "relative_intensity": 4, "raman_active": false, "kinetic_energy": "O 86%", "motion": "bends PO₄ groups"}, {"frequency_cm-1": 475, "symmetry": "Ag", "relative_intensity": null, "raman_active": true, "kinetic_energy": "O 90%", "motion": "bends PO₄ groups"}, {"frequency_cm-1": 491, "symmetry": "Au (∥ b)", "relative_intensity": 2, "raman_active": false, "kinetic_energy": "O 69%, P 31%", "motion": "bends PO₄ groups"}, {"frequency_cm-1": 540, "symmetry": "Bg", "relative_intensity": null, "raman_active": true, "kinetic_energy": "O 76%, P 22%", "motion": "bends PO₄ groups"}, {"frequency_cm-1": 575, "symmetry": "Bu (⊥ b)", "relative_intensity": 5, "raman_active": false, "kinetic_energy": "O 72%, P 26%", "motion": "bends PO₄ groups"}, {"frequency_cm-1": 576, "symmetry": "Ag", "relative_intensity": null, "raman_active": true, "kinetic_energy": "O 72%, P 26%", "motion": "bends PO₄ groups"}, {"frequency_cm-1": 615, "symmetry": "Ag", "relative_intensity": null, "raman_active": true, "kinetic_energy": "O 68%, P 31%", "motion": "bends PO₄ groups"}, {"frequency_cm-1": 621, "symmetry": "Bu (⊥ b)", "relative_intensity": 20, "raman_active": false, "kinetic_energy": "O 68%, P 31%", "motion": "bends PO₄ groups"}, {"frequency_cm-1": 944, "symmetry": "Ag", "relative_intensity": null, "raman_active": true, "kinetic_energy": "O 65%, P 35%", "motion": "stretches P–O antisymmetrically"}, {"frequency_cm-1": 948, "symmetry": "Bu (⊥ b)", "relative_intensity": 70, "raman_active": false, "kinetic_energy": "O 63%, P 37%", "motion": "stretches P–O antisymmetrically"}, {"frequency_cm-1": 971, "symmetry": "Ag", "relative_intensity": null, "raman_active": true, "kinetic_energy": "O 87%", "motion": "stretches P–O"}, {"frequency_cm-1": 975, "symmetry": "Bu (⊥ b)", "relative_intensity": 13, "raman_active": false, "kinetic_energy": "O 96%", "motion": "stretches P–O"}, {"frequency_cm-1": 1023, "symmetry": "Au (∥ b)", "relative_intensity": 100, "raman_active": false, "kinetic_energy": "O 56%, P 44%", "motion": "stretches P–O antisymmetrically"}, {"frequency_cm-1": 1040, "symmetry": "Bg", "relative_intensity": null, "raman_active": true, "kinetic_energy": "O 54%, P 46%", "motion": "stretches P–O antisymmetrically"}, {"frequency_cm-1": 1060, "symmetry": "Ag", "relative_intensity": null, "raman_active": true, "kinetic_energy": "O 73%, P 27%", "motion": "stretches P–O antisymmetrically"}, {"frequency_cm-1": 1106, "symmetry": "Bu (⊥ b)", "relative_intensity": 53, "raman_active": false, "kinetic_energy": "O 66%, P 34%", "motion": "stretches P–O antisymmetrically"}]}, "ground_state": {"method": "r²SCAN+rVV10", "program": "dft", "energy_above_hull_meV_per_atom": 0, "magnetic_order": "none"}, "notes_on_the_results": {"notes": ["The Born charges, as means over directions and each element's atoms, are 4.31 for Sb, 3.97 for P and −2.07 for O."]}, "run_times": {"this_property": ["r²SCAN+rVV10 finite-difference Γ-point phonons with their ground state (12 atoms, 60 k-points): 36 s on 16 vCPUs (AMD EPYC).", "r²SCAN DFPT permittivity and Born charges with their ground state (12 atoms, 60 k-points, 60-point k-mesh for the density and further k-points of its own for the field's response): 14 s on 16 vCPUs (AMD EPYC).", "Together these used 13 vCPU-minutes."]}}